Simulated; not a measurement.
{"formula": "K3TlBr4", "space_group": "I4/mmm", "property": "band gap under pressure", "method": {"name": "r²SCAN+rVV10, from cells of slightly less and more volume with the shape and atoms relaxed, at 0 K", "program": "dft", "known_error": "In our tests of r²SCAN on nine mostly stiff crystals without moments, the gap's dE/d ln V was on average 1.0 eV from the measured one and its dE/dP 7 meV per GPa, though a soft crystal's error per GPa can be many times that."}, "notes": ["The slopes leave out spin–orbit coupling, which can change them.", "The remaining notes are on the crystal's structure and ground state.", "Without spin–orbit coupling, the gap in r²SCAN+rVV10 of a halide of Tl or Pb is typically about 10% too narrow.", "With spin–orbit coupling a gap in r²SCAN+rVV10 is usually too narrow, so it needn't be nearer the real one than the gap without."], "structure": {"cell": {"a": 6.555, "c": 13.122}, "sites": [["K", "2a", 0, 0, 0], ["K", "4d", 0, 0.5, 0.25], ["Tl", "2b", 0, 0, 0.5], ["Br", "4c", 0, 0.5, 0], ["Br", "4e", 0, 0, 0.2472]], "relaxed_in": "r²SCAN+rVV10", "starting_structure": "a calculated one from the Alexandria database"}, "values": {"gap_slope_with_pressure_meV_per_GPa": -139, "gap_slope_with_log_volume_eV": 2.61, "least_direct_gap_slope_with_log_volume_eV": 2.55, "hydrostatic_bulk_modulus_GPa": 18.8}, "ground_state": {"method": "r²SCAN+rVV10", "program": "dft", "energy_above_hull_meV_per_atom": 7, "band_gap_eV": 3.56, "band_gap_with_spin_orbit_eV": 2.99, "magnetic_order": "none"}, "notes_on_the_results": {"notes": ["With 2% less and more volume (steps of 0.02 in ln V), and the shape and atoms relaxed, the pressure changes by +0.39 and −0.36 GPa, which is a bulk modulus of 18.8 GPa. Each 1% of volume changes a by 0.33% and c by 0.34%.", "The r²SCAN+rVV10 gap changes by −54 meV when squeezed and by +51 meV when stretched, so dE/d ln V is 2.61 eV and dE/dP is −138.8 meV per GPa.", "The least direct gap changes by −53 meV when squeezed and by +50 meV when stretched, so its dE/d ln V is 2.55 eV and its dE/dP is −136.1 meV per GPa."]}, "run_times": {"this_property": ["r²SCAN+rVV10 relaxation in a fixed cell, 5 runs (8 atoms, 147 k-points): from 6 s to 8 s (both of those: 1 step) on 16 vCPUs (Intel Xeon), summing to 37 s.", "r²SCAN+rVV10 single point with band energies, 3 runs (8 atoms, 32 k-points, bands at 33 k-points): 10 to 14 s each on 4 vCPUs (Intel Xeon), summing to 35 s.", "Together these used 12 vCPU-minutes."]}}